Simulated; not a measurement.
{"formula": "RuAsP", "space_group": "Pmn2_1", "property": "self-trapping of a carrier as a small polaron", "of": {"carrier": "hole"}, "method": {"name": "r²SCAN supercell at one k-point, searched from several distortions in PBEsol, with the carrier's self-interaction avoided by taking its energy from an orbital of the distorted, neutral cell and its forces from a run with a twentieth of it", "program": "VASP 6.6.1, with our DFT code for the permittivities", "known_error": "In 34 cases in oxides and halides, of which only three were free holes, it agreed with measurement on whether a carrier traps itself."}, "notes": ["A starting distortion around a single atom was calculated for Ru, As and P. Much of the valence-band top lies on Ru."], "caution": "The crystal's structure or ground state is in some doubt; see the notes after the results.", "values": {"trapping_energy_eV": 0.0}, "structure": {"cell": {"a": 2.946, "b": 6.063, "c": 5.273}, "sites": [["Ru", "2a", 0, 0.236, 0], ["As", "2a", 0, 0.6229, 0.1542], ["P", "2a", 0, 0.8838, 0.8204]], "relaxed_in": "r²SCAN", "starting_structure": "a calculated one from the Open Quantum Materials Database"}, "ground_state": {"method": "r²SCAN", "program": "our DFT code", "energy_above_hull_meV_per_atom": 6, "magnetic_order": "none"}, "notes_on_the_results": {"notes": ["The supercell has 48 atoms, and its images lie 10.0 Å apart. In that cell, at one mean-value k-point, away from Γ, VASP relaxed five starting distortions with PBEsol, in which none bound the hole, and then the likeliest of them with r²SCAN. In r²SCAN, at that k-point, the undistorted cell's highest filled orbital is 70% on Ru, 19% on As and 11% on P, counting only what lies within spheres about the atoms.", "No self-trapped hole was found. From the likeliest starting structure it spread too far to count as localised in both functionals, even when the forces that it exerts on the atoms were artificially increased. So the trapping energy is given as 0. A large polaron, wider than the cell, isn't ruled out.", "The remaining notes are on the crystal's structure and ground state.", "In r²SCAN, a gap as narrow as this crystal's is often half the real one, or less."]}, "run_times": {"this_property": ["Our DFT code, r²SCAN single point (6 atoms, 108 k-points): 7 s on 4 vCPUs (Intel Xeon).", "Our DFT code, r²SCAN DFPT Γ-point phonons, permittivity and Born charges with their ground state (6 atoms, 240 k-points, further k-points of its own for the field's response): 24 s on 16 vCPUs (AMD EPYC)."]}}